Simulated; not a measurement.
{"material": "LaScO₃/KTa₀.₇₅Nb₀.₂₅O₃ on KTa₀.₇₅Nb₀.₂₅O₃(001)", "family": "junctions of perovskite oxides", "design": {"substrate": "KTa0.75Nb0.25O3", "face": "001", "first": "LaScO3", "second": "KTa0.75Nb0.25O3"}, "junction": "LaScO₃/KTa₀.₇₅Nb₀.₂₅O₃ on KTa₀.₇₅Nb₀.₂₅O₃(001)", "structure": "perovskite", "substrate": "KTa₀.₇₅Nb₀.₂₅O₃", "face": "(001)", "method": {"program": "dft", "version": "0.2.0 for most permittivities and relaxations of superlattices", "settings": "PAW at 520 eV. Each layer is relaxed in r²SCAN as a strained bulk crystal. Its band edges are those of a dielectric-dependent hybrid, which is PBE0 with its share of exact exchange set once to the inverse of the layer's electronic permittivity in r²SCAN. r²SCAN adds the shifts from a finer k-mesh and from spin–orbit coupling. The potentials at the atoms of an r²SCAN superlattice line up the two layers, whose middles are held while the interfaces relax, and the barriers are the mean of its two interfaces'."}, "check_against_measurements": {"summary": "The barrier for holes was compared with five measured junctions (Schafranek et al., 2011; Treske et al., 2015; Baniecki et al., 2017; Kim et al., 2019; Hoffmann et al., 2026), which are too few for a verdict. Two of the five are photoemission values that their authors think 0.3 and 0.4 eV too small, and two more junctions were left out since laboratories disagree. Its mean error was 0.58 eV in a value, more than the measured values' mean size of 0.34 eV, and 0.43 eV in a change between two junctions, which beats predicting no change (0.73 eV) only through one of the five. Two barriers calculated as 1.1 eV were measured as 0.16 and 0.30 eV, and one calculated as −0.54 eV as 0.15 eV. HSE06, which hadn't been chosen beforehand, did better on the same five, with 0.37 eV in a value and 0.16 eV in a change. The barrier for electrons did worse than predicting no change, with a mean error of 1.2 eV on six junctions, whose values were derived from valence offsets and gaps, or from tunnelling fits that their authors call underestimates (Kim et al., 2017 and 2019; Cho et al., 2021). Alloys and the gaps are unchecked.", "properties": {"barrier for holes": {"bar": "missed, with too few cases, an error in a change of 0.43 eV, against a bar of 0.35 and 0.73 for predicting no change, and an error in a value of 0.58 eV, against a bar of 0.17", "least_change_taken_as_resolved": "0.75 eV"}}, "failed": {"barrier for electrons": "an error in a change of 0.83 eV, against a bar of 0.13 and 0.27 for predicting no change"}}, "warnings": "An alloy is one small ordered cell, the interfaces are undoped, and the atoms don't vibrate. Whether a layer could be grown, or would relax its strain, separate or take another structure, is untested. Each bulk layer keeps a centre of inversion, so a ferroelectric is calculated unpolarised. The superlattice's free planes can polarise. In five junctions with a titanate, barring their moves in the plane changed the r²SCAN line-up by up to 0.05 eV. Relaxed in the DFT code's r²SCAN, eleven alloys' lattice constants lay from 0.1% below to 0.8% above the interpolated ones, so an alloy's strains can be out by that much. Two B cations in equal amounts are in rock-salt order, whose gap may be far from a random alloy's. The layers share an AO plane at one interface and a BO₂ plane at the other, and the barriers are the mean of the two. Those planes leave no charge even where the cations' valences differ, so any electron gas is left out.", "definitions": "The barrier for electrons is the second layer's conduction edge less the first's, and that for holes is the first's valence edge less the second's. Of the four methods, the last is the result, and the only one that the check against measurements speaks of. The substrate only sets the lattice in the plane. Strain is positive under tension, against a lattice that in an alloy is interpolated linearly between calculated ones.", "barriers_from_the_first_layer_into_the_second_eV": {"r²SCAN": {"electrons": -2.296, "holes": 0.114}, "HSE06": {"electrons": -2.702, "holes": 0.109}, "dielectric-dependent hybrid": {"electrons": -2.697, "holes": -0.003}, "that hybrid with spin–orbit coupling": {"electrons": -2.753, "holes": 0.003}}, "calculated_alignment": "between straddling and staggered, as one barrier is under 0.1 eV", "layers": [{"material": "LaScO₃", "is_an_ordered_model_of_an_alloy": false, "strains_along_the_cell_vectors_in_the_plane_percent": [-1.53, -1.53], "principal_strains_in_the_plane_percent": [-1.53, -1.53], "strain_along_the_growth_percent": 1.2, "mean_bonds_A": {"Sc–O": 2.09}, "mean_B_O_B_angles_degrees": {"in the plane": 148.6, "across the plane": 149.6}, "electronic_permittivity_r2scan": 4.65, "share_of_exact_exchange": 0.215, "orbitals_of_the_edges_r2scan": {"valence": {"O 2p": 0.959, "La 5p": 0.011, "La 5d": 0.019, "La 4f": 0.006}, "conduction": {"O 2p": 0.025, "Sc 3d": 0.631, "La 5d": 0.107, "La 4f": 0.236}}, "gap_eV": {"r²SCAN": 4.478, "HSE06": 5.814, "dielectric-dependent hybrid": 6.2, "that hybrid with spin–orbit coupling": 6.2}, "structure_before_relaxing_A": {"symbols": ["O", "O", "O", "O", "O", "O", "O", "O", "O", "O", "O", "O", "Sc", "Sc", "Sc", "Sc", "La", "La", "La", "La"], "cell": [[5.645, 0.0, 0.0], [0.0, 5.645, 0.0], [0.0, 0.0, 8.182593]], "positions": [[1.270125, 1.552375, -0.204582], [4.092625, 1.270125, 0.204582], [1.552375, 4.374875, -0.204582], [4.374875, 4.092625, 0.204582], [0.282226, 0.0, 2.045648], [2.540274, 2.8225, 2.045648], [1.270125, 1.552375, 4.295879], [4.092625, 1.270125, 3.886715], [1.552375, 4.374875, 4.295879], [4.374875, 4.092625, 3.886715], [-0.282226, 0.0, 6.136945], [3.104726, 2.8225, 6.136945], [0.0, 0.0, 0.0], [2.8225, 2.8225, 0.0], [0.0, 0.0, 4.091297], [2.8225, 2.8225, 4.091297], [2.8225, 0.0, 2.045648], [0.0, 2.8225, 2.045648], [2.8225, 0.0, 6.136945], [0.0, 2.8225, 6.136945]]}, "structure_after_relaxing_A": {"symbols": ["O", "O", "O", "O", "O", "O", "O", "O", "O", "O", "O", "O", "Sc", "Sc", "Sc", "Sc", "La", "La", "La", "La"], "cell": [[5.645, 0.0, 0.0], [0.0, 5.645, 0.0], [0.0, 0.0, 8.204186]], "positions": [[1.155793, 1.670701, 7.778362], [3.978293, 1.151799, 0.425824], [1.666707, 4.493201, 7.778362], [4.489207, 3.974299, 0.425824], [0.535289, 0.152218, 2.051046], [2.287211, 2.974718, 2.051046], [1.155793, 1.670701, 4.527917], [3.978293, 1.151799, 3.676269], [1.666707, 4.493201, 4.527917], [4.489207, 3.974299, 3.676269], [5.109711, -0.152218, 6.153139], [3.357789, 2.670282, 6.153139], [-0.0, 0.0, -0.0], [2.8225, 2.8225, -0.0], [0.0, -0.0, 4.102093], [2.8225, 2.8225, 4.102093], [2.882218, -0.21689, 2.051046], [-0.059718, 2.60561, 2.051046], [2.762782, 0.21689, 6.153139], [0.059718, 3.03939, 6.153139]]}}, {"material": "KTa₀.₇₅Nb₀.₂₅O₃", "is_an_ordered_model_of_an_alloy": true, "strains_along_the_cell_vectors_in_the_plane_percent": [0.0, 0.0], "principal_strains_in_the_plane_percent": [0.0, 0.0], "strain_along_the_growth_percent": -0.0, "mean_bonds_A": {"Ta–O": 1.995, "Nb–O": 1.997}, "mean_B_O_B_angles_degrees": {"in the plane": 180.0, "across the plane": 180.0}, "electronic_permittivity_r2scan": 5.11, "share_of_exact_exchange": 0.196, "orbitals_of_the_edges_r2scan": {"valence": {"O 2p": 1.0}, "conduction": {"Ta 5d": 0.439, "Nb 4d": 0.555}}, "gap_eV": {"r²SCAN": 2.296, "HSE06": 3.22, "dielectric-dependent hybrid": 3.5, "that hybrid with spin–orbit coupling": 3.45}, "structure_before_relaxing_A": {"symbols": ["O", "O", "O", "O", "O", "O", "O", "O", "O", "O", "O", "O", "Ta", "Ta", "Ta", "Nb", "K", "K", "K", "K"], "cell": [[5.645, 0.0, 0.0], [0.0, 5.645, 0.0], [0.0, 0.0, 7.983]], "positions": [[1.270125, 1.552375, -0.199581], [4.092625, 1.270125, 0.199581], [1.552375, 4.374875, -0.199581], [4.374875, 4.092625, 0.199581], [0.282242, 0.0, 1.99575], [2.540258, 2.8225, 1.99575], [1.270125, 1.552375, 4.191081], [4.092625, 1.270125, 3.791919], [1.552375, 4.374875, 4.191081], [4.374875, 4.092625, 3.791919], [-0.282242, 0.0, 5.98725], [3.104742, 2.8225, 5.98725], [0.0, 0.0, 0.0], [2.8225, 2.8225, 0.0], [0.0, 0.0, 3.9915], [2.8225, 2.8225, 3.9915], [2.8225, 0.0, 1.99575], [0.0, 2.8225, 1.99575], [2.8225, 0.0, 5.98725], [0.0, 2.8225, 5.98725]]}, "structure_after_relaxing_A": {"symbols": ["O", "O", "O", "O", "O", "O", "O", "O", "O", "O", "O", "O", "Ta", "Ta", "Ta", "Nb", "K", "K", "K", "K"], "cell": [[5.645, 0.0, 0.0], [0.0, 5.645, 0.0], [8.2e-05, 0.000202, 7.982771]], "positions": [[1.411265, 1.411433, 7.982654], [4.23375, 1.41106, 0.000147], [1.411332, 4.234142, 7.982624], [4.233817, 4.233769, 0.000117], [0.000167, -7.1e-05, 1.995655], [2.822331, 2.822448, 1.99424], [1.410139, 1.410206, 3.991533], [4.235041, 1.410151, 3.991252], [1.41004, 4.235051, 3.991519], [4.234943, 4.234996, 3.991238], [5.644915, 0.000273, 5.987116], [2.82275, 2.822755, 5.988531], [0.0, 0.0, 0.0], [2.8225, 2.8225, 0.0], [4.1e-05, 0.000101, 3.991386], [2.822541, 2.822601, 3.991386], [2.822458, -5.5e-05, 1.998887], [-1.6e-05, 2.822466, 1.998804], [2.822624, 0.000258, 5.983884], [9.8e-05, 2.822736, 5.983967]]}}], "superlattice": {"thicknesses_A": {"KTa₀.₇₅Nb₀.₂₅O₃": 22.0, "LaScO₃": 26.7}, "atoms_held": [1, 3, 6, 8, 11, 14, 17, 20, 23, 26, 29, 31, 34, 36, 39, 42, 45, 48, 51, 53, 56, 59, 63, 66, 70, 73, 76, 79, 82, 85, 89, 92, 95, 98, 102, 105, 108, 111, 115, 118], "structure_before_relaxing_A": {"symbols": ["O", "O", "O", "O", "O", "O", "O", "O", "O", "O", "O", "O", "O", "O", "O", "O", "O", "O", "O", "O", "O", "O", "O", "O", "O", "O", "O", "O", "O", "O", "O", "O", "O", "Ta", "Ta", "Ta", "Ta", "Ta", "Ta", "Ta", "Ta", "Nb", "Nb", "Nb", "K", "K", "K", "K", "K", "K", "K", "K", "K", "K", "K", "O", "O", "O", "O", "O", "O", "O", "O", "O", "O", "O", "O", "O", "O", "O", "O", "O", "O", "O", "O", "O", "O", "O", "O", "O", "O", "O", "O", "O", "O", "O", "O", "O", "O", "O", "O", "O", "O", "O", "Sc", "Sc", "Sc", "Sc", "Sc", "Sc", "Sc", "Sc", "Sc", "Sc", "Sc", "Sc", "Sc", "La", "La", "La", "La", "La", "La", "La", "La", "La", "La", "La", "La", "La"], "cell": [[5.645, 0.0, 0.0], [0.0, 5.645, 0.0], [0.000226, 0.000556, 48.616225]], "positions": [[1.411409, 1.411786, 48.616108], [1.411265, 1.411433, 7.982654], [1.411347, 1.411635, 15.965425], [4.233832, 1.411262, 7.982918], [4.233914, 1.411464, 15.965689], [1.411476, 4.234495, 48.616078], [1.411332, 4.234142, 7.982624], [1.411414, 4.234344, 15.965395], [4.233899, 4.233971, 7.982888], [4.233981, 4.234173, 15.965659], [0.000167, 5.644929, 1.995655], [0.000249, 0.000131, 9.978426], [0.000331, 0.000333, 17.961197], [2.822331, 2.822448, 1.99424], [2.822413, 2.82265, 9.977011], [2.822495, 2.822852, 17.959782], [1.410139, 1.410206, 3.991533], [1.410221, 1.410408, 11.974304], [1.410303, 1.41061, 19.957075], [4.235041, 1.410151, 3.991252], [4.235123, 1.410353, 11.974023], [4.235205, 1.410555, 19.956794], [1.41004, 4.235051, 3.991519], [1.410122, 4.235253, 11.97429], [1.410204, 4.235455, 19.957061], [4.234943, 4.234996, 3.991238], [4.235025, 4.235198, 11.974009], [4.235107, 4.2354, 19.95678], [5.644915, 0.000273, 5.987116], [5.644997, 0.000475, 13.969887], [2.82275, 2.822755, 5.988531], [2.822832, 2.822957, 13.971302], [2.822914, 2.823159, 21.954073], [0.0, -0.0, -0.0], [8.2e-05, 0.000202, 7.982771], [0.000164, 0.000404, 15.965542], [2.822582, 2.822702, 7.982771], [2.822664, 2.822904, 15.965542], [4.1e-05, 0.000101, 3.991386], [0.000123, 0.000303, 11.974157], [0.000205, 0.000505, 19.956928], [2.822541, 2.822601, 3.991386], [2.822623, 2.822803, 11.974157], [2.822705, 2.823005, 19.956928], [2.822458, 5.644945, 1.998887], [2.82254, 0.000147, 9.981658], [2.822622, 0.000349, 17.964429], [5.644984, 2.822466, 1.998804], [6.6e-05, 2.822668, 9.981575], [0.000148, 2.82287, 17.964346], [2.822624, 0.000258, 5.983884], [2.822706, 0.00046, 13.966655], [9.8e-05, 2.822736, 5.983967], [0.00018, 2.822938, 13.966738], [0.000262, 2.82314, 21.949509], [1.156018, 1.671256, 23.577843], [1.156018, 1.671256, 31.782029], [1.156018, 1.671256, 39.986215], [3.978518, 1.152354, 24.429491], [3.978518, 1.152354, 32.633677], [3.978518, 1.152354, 40.837863], [3.978293, 1.151799, 0.425824], [1.666932, 4.493756, 23.577843], [1.666932, 4.493756, 31.782029], [1.666932, 4.493756, 39.986215], [4.489432, 3.974854, 24.429491], [4.489432, 3.974854, 32.633677], [4.489432, 3.974854, 40.837863], [4.489207, 3.974299, 0.425824], [0.535514, 0.152773, 26.054713], [0.535514, 0.152773, 34.258899], [0.535514, 0.152773, 42.463085], [2.287436, 2.975274, 26.054713], [2.287436, 2.975273, 34.258899], [2.287436, 2.975274, 42.463085], [1.156018, 1.671256, 28.531584], [1.156018, 1.671256, 36.73577], [1.156018, 1.671256, 44.939956], [3.978518, 1.152354, 27.679936], [3.978518, 1.152354, 35.884122], [3.978518, 1.152354, 44.088308], [1.666932, 4.493756, 28.531584], [1.666932, 4.493756, 36.73577], [1.666932, 4.493756, 44.939956], [4.489432, 3.974854, 27.679936], [4.489432, 3.974854, 35.884122], [4.489432, 3.974854, 44.088308], [5.109936, 5.493337, 21.95262], [5.109936, 5.493338, 30.156806], [5.109936, 5.493337, 38.360992], [5.109936, 5.493338, 46.565178], [3.358014, 2.670837, 30.156806], [3.358014, 2.670837, 38.360992], [3.358014, 2.670837, 46.565178], [0.000225, 0.000555, 24.003667], [0.000225, 0.000555, 32.207853], [0.000225, 0.000555, 40.412039], [2.822726, 2.823055, 24.003667], [2.822725, 2.823055, 32.207853], [2.822725, 2.823055, 40.412039], [2.8225, 2.8225, 0.0], [0.000225, 0.000555, 28.10576], [0.000225, 0.000555, 36.309946], [0.000225, 0.000555, 44.514132], [2.822725, 2.823055, 28.10576], [2.822726, 2.823055, 36.309946], [2.822726, 2.823055, 44.514132], [2.882443, 5.428666, 26.054713], [2.882443, 5.428666, 34.258899], [2.882443, 5.428666, 42.463085], [5.585507, 2.606166, 26.054713], [5.585508, 2.606166, 34.258899], [5.585508, 2.606166, 42.463085], [2.763008, 0.217445, 21.95262], [2.763008, 0.217445, 30.156806], [2.763008, 0.217445, 38.360992], [2.763008, 0.217445, 46.565178], [0.059943, 3.039945, 30.156806], [0.059943, 3.039946, 38.360992], [0.059943, 3.039946, 46.565178]]}, "structure_after_relaxing_A": {"symbols": ["O", "O", "O", "O", "O", "O", "O", "O", "O", "O", "O", "O", "O", "O", "O", "O", "O", "O", "O", "O", "O", "O", "O", "O", "O", "O", "O", "O", "O", "O", "O", "O", "O", "Ta", "Ta", "Ta", "Ta", "Ta", "Ta", "Ta", "Ta", "Nb", "Nb", "Nb", "K", "K", "K", "K", "K", "K", "K", "K", "K", "K", "K", "O", "O", "O", "O", "O", "O", "O", "O", "O", "O", "O", "O", "O", "O", "O", "O", "O", "O", "O", "O", "O", "O", "O", "O", "O", "O", "O", "O", "O", "O", "O", "O", "O", "O", "O", "O", "O", "O", "O", "Sc", "Sc", "Sc", "Sc", "Sc", "Sc", "Sc", "Sc", "Sc", "Sc", "Sc", "Sc", "Sc", "La", "La", "La", "La", "La", "La", "La", "La", "La", "La", "La", "La", "La"], "cell": [[5.645, 0.0, 0.0], [0.0, 5.645, 0.0], [0.000226, 0.000556, 48.616225]], "positions": [[1.267382, 1.470683, 48.171618], [1.411265, 1.411433, 7.982654], [1.40362, 1.415686, 15.94464], [4.233832, 1.411262, 7.982918], [4.23116, 1.417527, 15.983768], [1.460454, 4.388675, 48.16452], [1.411332, 4.234142, 7.982624], [1.406091, 4.237873, 15.946391], [4.233899, 4.233971, 7.982888], [4.226481, 4.23906, 15.985741], [0.1292, 5.655861, 1.943657], [0.000249, 0.000131, 9.978426], [0.056146, -0.001632, 17.959171], [2.70922, 2.830723, 2.05984], [2.822413, 2.82265, 9.977011], [2.741719, 2.816223, 17.955826], [1.386243, 1.404073, 4.028783], [1.410221, 1.410408, 11.974304], [1.423515, 1.372459, 20.116808], [4.228495, 1.404594, 3.952335], [4.235123, 1.410353, 11.974023], [4.195482, 1.375379, 19.858581], [1.384104, 4.243461, 4.028059], [1.410122, 4.235253, 11.97429], [1.451289, 4.286203, 20.103927], [4.227629, 4.249865, 3.952423], [4.235025, 4.235198, 11.974009], [4.237903, 4.225624, 19.85697], [5.623324, 0.001927, 5.987113], [5.644997, 0.000475, 13.969887], [2.830203, 2.824713, 6.005925], [2.822832, 2.822957, 13.971302], [3.033407, 2.743555, 21.865487], [-0.048199, 0.020811, 0.020071], [8.2e-05, 0.000202, 7.982771], [0.002665, 0.009746, 15.961676], [2.822582, 2.822702, 7.982771], [2.815661, 2.832427, 15.961207], [0.075054, -0.006283, 4.030034], [0.000123, 0.000303, 11.974157], [-0.030473, 0.091531, 19.966328], [2.887563, 2.815031, 3.952992], [2.822623, 2.822803, 11.974157], [2.841818, 2.93736, 19.96451], [2.852743, 5.635953, 2.011191], [2.82254, 0.000147, 9.981658], [2.809989, 0.031487, 17.931786], [5.642532, 2.816909, 2.009876], [6.6e-05, 2.822668, 9.981575], [-0.003205, 2.844876, 17.943655], [2.842051, -0.001519, 5.990114], [2.822706, 0.00046, 13.966655], [0.014222, 2.821099, 5.99184], [0.00018, 2.822938, 13.966738], [0.026372, 2.910728, 22.038343], [1.318442, 1.541886, 23.751114], [1.156018, 1.671256, 31.782029], [1.153078, 1.671682, 39.988779], [4.03489, 1.143644, 24.283644], [3.978518, 1.152354, 32.633677], [3.975064, 1.152179, 40.838585], [4.16203, 1.277679, -0.006981], [1.80113, 4.55134, 23.699971], [1.666932, 4.493756, 31.782029], [1.665342, 4.495266, 39.986903], [4.49288, 3.997634, 24.483858], [4.489432, 3.974854, 32.633677], [4.487079, 3.975158, 40.840712], [4.391043, 4.154095, -0.011941], [0.523818, 0.122559, 26.079789], [0.535514, 0.152773, 34.258899], [0.519893, 0.149872, 42.450207], [2.319097, 2.973826, 26.074759], [2.287436, 2.975273, 34.258899], [2.290945, 2.97508, 42.446379], [1.171618, 1.668753, 28.533001], [1.156018, 1.671256, 36.73577], [1.097514, 1.712831, 44.874112], [3.993193, 1.154047, 27.668553], [3.978518, 1.152354, 35.884122], [3.937255, 1.109977, 44.128337], [1.679934, 4.491703, 28.541684], [1.666932, 4.493756, 36.73577], [1.710904, 4.542014, 44.872548], [4.51594, 3.96014, 27.699391], [4.489432, 3.974854, 35.884122], [4.522015, 3.933381, 44.143082], [5.329231, 5.616756, 21.886458], [5.112581, 5.495883, 30.162959], [5.109936, 5.493337, 38.360992], [5.223346, 5.565661, 46.541604], [3.366473, 2.667666, 30.164488], [3.358014, 2.670837, 38.360992], [3.244561, 2.703955, 46.513308], [0.072867, -0.04282, 24.039524], [0.000225, 0.000555, 32.207853], [-0.006209, 0.00029, 40.401106], [2.821518, 2.827132, 24.055585], [2.822725, 2.823055, 32.207853], [2.82335, 2.823005, 40.401892], [2.822065, 2.856543, -0.013404], [0.008146, -0.003878, 28.112563], [0.000225, 0.000555, 36.309946], [0.015983, -0.009519, 44.485091], [2.843627, 2.828342, 28.116215], [2.822726, 2.823055, 36.309946], [2.791703, 2.815688, 44.491691], [2.899501, 5.449287, 26.026152], [2.882443, 5.428666, 34.258899], [2.870998, 5.423854, 42.456345], [5.615891, 2.602865, 26.053859], [5.585508, 2.606166, 34.258899], [5.585451, 2.60073, 42.460287], [2.804934, 0.225715, 22.138863], [2.766275, 0.218592, 30.157143], [2.763008, 0.217445, 38.360992], [2.799339, 0.173292, 46.539767], [0.068006, 3.040463, 30.149699], [0.059943, 3.039946, 38.360992], [-0.026904, 2.969369, 46.548241]]}}, "run_times": ["r²SCAN relaxation of a strained layer in the DFT code, 4 runs (20 atoms): 24 to 46 s each on 16 vCPUs (AMD EPYC, Intel Xeon).", "r²SCAN bands and permittivity of a strained layer in the DFT code, 2 runs (20 atoms): 59 to 68 s each on 16 vCPUs (AMD EPYC).", "r²SCAN, HSE06, dielectric-dependent hybrid and spin–orbit levels of a strained layer in the DFT code, 2 runs (20 atoms): 131 to 216 s each on 16 vCPUs (AMD EPYC, Intel Xeon).", "r²SCAN relaxation of the superlattice (120 atoms): 377 s on 16 vCPUs (AMD EPYC)."]}